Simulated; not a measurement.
{"material": "amorphous SiO₂/largely crystalline HfO₂ with an oxide layer of 50% Mg and 50% Tm, at 3.6×10¹⁴ cations/cm²", "family": "thinner and thicker dipole layers between amorphous silica and largely crystalline hafnia", "design": {"dopant": "Mg", "codopant": "Tm", "share": 50, "cations": 4}, "added_cations_1e14_per_cm2": {"Mg": 1.81, "Tm": 1.81}, "method": "Learned potentials made this structure. NEP89 quenched the two films, and PET-MAD relaxed them, and then, with every mass set to 25 u, melted the middle of the stack at 5000 K, held it at 3200 K for 4.5 ps, cooled it to 1400 K in 9 ps and then to 100 K, and relaxed it. r²SCAN in our DFT code at 500 eV (PAW, Γ point, dipole correction) then relaxed it for up to 12 steps, towards 0.12 eV/Å. Atoms tagged 0 stayed where the potentials put them, and those tagged 2 moved as one body. The undoped stacks' and crystalline oxides' values were calculated beforehand in our DFT code, with the same PAW files. A threshold shift is the vacuum step of a blank, which is the same stack with a layer of HfO₂, less this stack's. The learned potential is poor for open 4f shells, so it melted Lu in place of Tm, and only the DFT relaxation tells the two apart. There Tm is trivalent, with its 4f electrons held in the core, so their levels are left out of the gap. The blank's layer has as many cations as this one. What HSE06 adds to the blank is taken from a blank with eight. No cell was tested for whether bonds still join the silica to the hafnia.", "check_against_measurements": "At this dose the method failed its check. With La, Al and Y, mean shifts from the blank were 0.165 V off, where predicting no shift gives 0.166, though the three came out in the measured order. From the stack with no layer, which wasn't the check's zero, they were 0.05 V off. The measured values were interpolated or scaled from other doses, and the other elements and quantities are unchecked at this one. Measured with Mg alone, in other stacks: −0.2 V (Ritzenthaler et al., ICICDT 2015) and −0.5 V (Sato et al., VLSI Symposium 2008), both at unknown doses. No measured shift was compared for Tm.", "limits": "There is no silicon channel, gate metal or fixed charge, and the layer was put at the interface by hand. The potentials have no explicit long-range electrostatics. PET-MAD's energies favour large dipoles more than r²SCAN's do, so it probably exaggerates differences between layers. The slab's free faces can set its gap. The melt's height is fixed by an assumed volume for each oxide, which the added thickness mostly repeats.", "note": "This is one small glass. Its step scatters from glass to glass by 0.6 to 1.2 V, depending on the layer, so only the mean of many is a prediction. A state's shares are as our DFT code divides it among the atoms, and another division would give other shares.", "caution": "Some of these results are doubtful; see the notes after them.", "zero_of_the_shifts": "The blank only adds HfO₂ to HfO₂, which should shift nothing, yet its vacuum step lies 0.21 ± 0.05 V from that of the stack with no layer, for an unknown cause. So the zero of these shifts is unsure by about that much, and those from the blank were mostly more negative than the measured ones.", "threshold_shift_of_all_cells_V": {"mean": -0.26, "standard_error": 0.084, "cells": 127, "mean_from_the_stack_with_no_layer": -0.047}, "r2SCAN": {"vacuum_step_hafnia_less_silica_eV": -1.839, "slab_gap_eV": 3.896, "highest_filled_state_shares": {"Si": 0.04, "O": 0.95, "Hf": 0.0, "Tm": 0.0, "Mg": 0.02}, "lowest_empty_state_shares": {"Si": 0.0, "O": 0.4, "Hf": 0.6, "Tm": 0.0, "Mg": 0.0}, "threshold_shift_V": 0.501, "largest_force_left_eV_per_angstrom": 0.074, "dopants": {"Mg": {"effective_coordination_number": 3.18, "oxygen_bond_angstrom": 1.952, "share_of_its_oxygens_on_Si": 0.86, "share_of_its_oxygens_on_Hf": 0.29}, "Tm": {"effective_coordination_number": 4.72, "oxygen_bond_angstrom": 2.182, "share_of_its_oxygens_on_Si": 0.7, "share_of_its_oxygens_on_Hf": 0.6}}, "Si_O_Si_bridges": 41, "oxygens_on_one_Si": 14, "O_O_bonds": 0}, "structure_from_the_learned_potentials": {"cell_angstrom": [10.5, 10.5, 27.0], "elements": "Si O O O O Si Si O O O Si O Si O O Si Si O Si Si O O O O O O O Si O O Si O O O O O O O Si O Si Si O O Si O Si O O O O Si O O O O Si O O O Si O O Si O O Si O O Si Si Si O O O O Hf O O Hf Hf O O O O O Hf O O O O O Hf O O O Hf O O O O O O Hf O O Hf Hf Hf O O O O O Hf O O Hf Hf Hf O O Hf O O Hf O O O O Hf Hf O O Hf O Hf O Hf Hf O Hf Hf O O O Tm Mg Mg O Tm O O", "tags": "111110100100100011010101010011010011110010011010100100100001111001011011112111211211121112121122212211112122121221111112222221212122112222122222111111111", "positions_angstrom": [[7.233, 7.657, 11.861], [7.001, 9.28, 12.032], [0.822, 9.313, 11.758], [8.82, 0.878, 13.234], [1.126, 4.28, 12.318], [1.683, 9.349, 5.777], [9.181, 6.687, 9.538], [3.358, 4.165, 8.373], [4.925, 0.256, 5.534], [8.124, 7.552, 10.459], [9.61, 0.079, 5.961], [5.833, 0.377, 8.001], [4.966, 3.651, 13.631], [0.012, 7.313, 8.653], [5.95, 8.423, 5.205], [5.747, 9.278, 8.271], [7.572, 1.943, 9.707], [4.227, 5.088, 14.076], [7.364, 8.308, 6.049], [4.877, 2.249, 10.783], [2.105, 6.207, 7.62], [2.164, 5.327, 16.24], [8.967, 1.576, 5.783], [0.962, 2.866, 14.782], [4.511, 8.769, 7.326], [5.481, 9.109, 9.885], [7.072, 8.589, 7.632], [4.584, 9.181, 5.732], [7.476, 0.333, 9.98], [2.632, 0.65, 12.075], [1.116, 0.447, 8.082], [3.978, 2.607, 14.467], [8.209, 4.13, 6.473], [3.106, 8.949, 5.054], [7.97, 6.996, 13.09], [0.59, 6.789, 12.253], [6.116, 2.648, 9.794], [5.318, 0.791, 11.466], [8.014, 2.541, 6.705], [8.266, 6.064, 8.374], [8.498, 0.607, 14.783], [0.682, 6.831, 7.249], [0.907, 7.991, 6.17], [0.182, 1.414, 11.513], [6.342, 10.174, 10.903], [1.533, 2.036, 8.067], [9.344, 1.99, 12.178], [8.243, 2.182, 8.277], [1.57, 5.173, 10.044], [2.145, 10.183, 7.089], [6.48, 2.259, 6.298], [1.333, 0.287, 11.251], [10.131, 0.107, 7.519], [10.202, 5.732, 6.593], [4.831, 3.282, 12.036], [7.892, 6.78, 5.88], [8.597, 5.654, 6.824], [3.987, 2.076, 7.107], [8.492, 9.428, 5.642], [9.681, 5.534, 10.588], [0.642, 5.436, 11.296], [3.76, 6.454, 9.575], [8.4, 2.476, 10.971], [5.31, 1.259, 6.738], [0.48, 10.253, 5.083], [3.6, 2.076, 9.797], [3.064, 2.584, 8.305], [1.369, 0.026, 9.622], [2.962, 7.803, 12.505], [2.675, 5.5, 8.94], [1.394, 8.169, 12.724], [0.356, 3.846, 13.675], [7.437, 2.434, 18.039], [7.434, 10.315, 18.141], [2.043, 9.06, 20.132], [9.646, 0.089, 15.891], [7.071, 8.966, 16.458], [7.52, 9.842, 14.749], [9.041, 9.06, 20.131], [3.766, 9.28, 16.491], [2.159, 6.606, 17.838], [3.793, 8.734, 21.945], [3.941, 9.395, 14.497], [5.598, 5.2, 16.304], [0.231, 10.37, 18.226], [2.038, 1.087, 19.931], [0.561, 4.046, 16.465], [0.367, 5.173, 18.25], [3.812, 5.199, 18.241], [5.542, 3.808, 20.131], [2.441, 2.938, 17.053], [9.043, 3.812, 20.134], [5.532, 6.48, 17.837], [5.55, 10.35, 16.488], [3.792, 1.041, 21.885], [0.291, 6.293, 21.896], [3.794, 10.173, 20.414], [8.946, 4.784, 16.461], [7.292, 6.292, 21.89], [2.043, 3.812, 20.13], [2.026, 10.485, 16.276], [0.288, 7.648, 17.917], [3.748, 0.271, 18.235], [5.726, 1.215, 17.898], [0.295, 3.482, 21.944], [7.302, 7.595, 17.954], [5.542, 7.587, 21.521], [0.291, 10.175, 20.415], [7.095, 3.758, 16.381], [7.291, 3.482, 21.946], [5.204, 2.803, 16.92], [0.291, 8.735, 21.944], [9.04, 1.088, 19.934], [0.063, 2.422, 17.634], [3.824, 4.098, 16.099], [5.49, 7.794, 15.976], [8.088, 1.885, 15.737], [9.01, 1.2, 17.694], [9.007, 6.386, 17.802], [9.041, 7.588, 21.522], [9.043, 6.339, 19.937], [3.793, 6.292, 21.893], [5.541, 2.336, 21.52], [5.54, 1.087, 19.935], [0.292, 1.042, 21.887], [1.864, 1.236, 17.828], [7.29, 8.733, 21.945], [3.912, 7.809, 18.048], [5.54, 6.335, 19.937], [2.183, 7.951, 16.275], [9.042, 2.336, 21.52], [2.041, 7.589, 21.525], [0.096, 5.153, 14.599], [7.236, 5.131, 18.297], [0.292, 4.927, 20.422], [5.543, 9.058, 20.129], [3.793, 4.925, 20.42], [7.293, 1.04, 21.892], [0.457, 9.012, 16.421], [7.293, 4.924, 20.419], [2.041, 6.339, 19.94], [2.042, 2.336, 21.517], [7.293, 10.174, 20.418], [3.792, 3.482, 21.945], [6.414, 3.606, 14.37], [9.064, 7.808, 16.086], [4.574, 7.303, 13.904], [3.506, 0.723, 13.762], [4.184, 7.659, 10.855], [5.667, 7.162, 12.017], [9.626, 6.93, 14.206], [0.685, 8.419, 14.2], [9.452, 3.312, 13.093]]}, "structure_after_r2SCAN": {"cell_angstrom": [10.5, 10.5, 27.0], "elements": "Si O O O O Si Si O O O Si O Si O O Si Si O Si Si O O O O O O O Si O O Si O O O O O O O Si O Si Si O O Si O Si O O O O Si O O O O Si O O O Si O O Si O O Si O O Si Si Si O O O O Hf O O Hf Hf O O O O O Hf O O O O O Hf O O O Hf O O O O O O Hf O O Hf Hf Hf O O O O O Hf O O Hf Hf Hf O O Hf O O Hf O O O O Hf Hf O O Hf O Hf O Hf Hf O Hf Hf O O O Tm Mg Mg O Tm O O", "tags": "111110100100100011010101010011010011110010011010100100100001111001011011112111211211121112121122212211112122121221111112222221212122112222122222111111111", "positions_angstrom": [[7.274, 7.576, 11.841], [7.003, 9.192, 12.035], [0.853, 9.128, 11.701], [8.894, 0.648, 13.116], [1.146, 4.062, 12.13], [1.683, 9.349, 5.777], [9.204, 6.658, 9.526], [3.358, 4.165, 8.373], [4.925, 0.256, 5.534], [8.194, 7.544, 10.468], [9.61, 0.079, 5.961], [5.833, 0.377, 8.001], [5.145, 3.407, 13.552], [0.012, 7.313, 8.653], [5.95, 8.423, 5.205], [5.747, 9.278, 8.271], [7.615, 1.874, 9.702], [4.415, 4.818, 14.058], [7.364, 8.308, 6.049], [4.915, 2.166, 10.726], [2.105, 6.207, 7.62], [2.413, 5.007, 16.122], [8.967, 1.576, 5.783], [1.193, 2.582, 14.59], [4.511, 8.769, 7.326], [5.5, 9.073, 9.878], [7.072, 8.589, 7.632], [4.584, 9.181, 5.732], [7.522, 0.258, 9.971], [2.713, 0.386, 12.035], [1.116, 0.447, 8.082], [4.195, 2.318, 14.367], [8.209, 4.13, 6.473], [3.106, 8.949, 5.054], [7.981, 6.875, 13.071], [0.62, 6.597, 12.19], [6.162, 2.57, 9.769], [5.362, 0.725, 11.44], [8.014, 2.541, 6.705], [8.266, 6.064, 8.374], [8.707, 0.268, 14.662], [0.682, 6.831, 7.249], [0.907, 7.991, 6.17], [0.283, 1.278, 11.506], [6.389, 10.103, 10.897], [1.533, 2.036, 8.067], [9.42, 1.826, 12.141], [8.243, 2.182, 8.277], [1.501, 5.092, 9.922], [2.145, 10.183, 7.089], [6.48, 2.259, 6.298], [1.386, 0.112, 11.221], [10.131, 0.107, 7.519], [10.202, 5.732, 6.593], [4.895, 3.212, 11.956], [7.892, 6.78, 5.88], [8.597, 5.654, 6.824], [3.987, 2.076, 7.107], [8.492, 9.428, 5.642], [9.642, 5.44, 10.539], [0.614, 5.27, 11.201], [3.718, 6.449, 9.618], [8.484, 2.374, 10.955], [5.31, 1.259, 6.738], [0.48, 10.253, 5.083], [3.616, 2.026, 9.775], [3.064, 2.584, 8.305], [1.395, -0.059, 9.59], [3.006, 7.622, 12.475], [2.675, 5.5, 8.94], [1.439, 7.972, 12.649], [0.529, 3.601, 13.551], [7.703, 2.095, 17.926], [7.7, 9.957, 18.001], [2.307, 8.678, 19.977], [9.918, -0.198, 15.722], [7.31, 8.61, 16.342], [7.812, 9.448, 14.635], [9.306, 8.678, 19.976], [4.015, 8.986, 16.381], [2.403, 6.287, 17.692], [4.058, 8.352, 21.79], [4.168, 9.151, 14.397], [5.875, 4.883, 16.188], [0.489, 10.021, 18.075], [2.303, 0.706, 19.776], [0.824, 3.718, 16.317], [0.604, 4.814, 18.102], [4.073, 4.837, 18.092], [5.806, 3.426, 19.976], [2.665, 2.605, 16.906], [9.307, 3.43, 19.979], [5.774, 6.152, 17.706], [5.821, 10.022, 16.35], [4.056, 0.659, 21.73], [0.555, 5.911, 21.74], [4.058, 9.791, 20.259], [9.178, 4.484, 16.277], [7.557, 5.91, 21.735], [2.308, 3.43, 19.974], [2.262, 10.178, 16.124], [0.548, 7.292, 17.751], [4.001, -0.072, 18.076], [6.003, 0.882, 17.752], [0.559, 3.1, 21.789], [7.529, 7.246, 17.848], [5.806, 7.206, 21.366], [0.556, 9.793, 20.26], [7.338, 3.428, 16.256], [7.555, 3.1, 21.791], [5.459, 2.475, 16.807], [0.556, 8.354, 21.789], [9.304, 0.706, 19.779], [0.304, 2.075, 17.457], [4.079, 3.785, 16.024], [5.693, 7.475, 15.865], [8.244, 1.506, 15.639], [9.262, 0.851, 17.55], [9.247, 6.04, 17.66], [9.306, 7.206, 21.366], [9.308, 5.957, 19.782], [4.058, 5.91, 21.738], [5.806, 1.954, 21.365], [5.804, 0.705, 19.779], [0.556, 0.66, 21.732], [2.102, 0.902, 17.682], [7.555, 8.351, 21.79], [4.145, 7.471, 17.933], [5.804, 5.953, 19.782], [2.451, 7.636, 16.112], [9.307, 1.955, 21.365], [2.306, 7.207, 21.37], [0.379, 4.91, 14.492], [7.502, 4.772, 18.153], [0.557, 4.545, 20.267], [5.808, 8.676, 19.974], [4.057, 4.544, 20.264], [7.557, 0.659, 21.736], [0.702, 8.691, 16.26], [7.557, 4.542, 20.264], [2.305, 5.957, 19.785], [2.307, 1.955, 21.362], [7.558, 9.793, 20.262], [4.056, 3.101, 21.79], [6.613, 3.317, 14.241], [9.267, 7.492, 16.011], [4.674, 7.046, 13.827], [3.646, 0.47, 13.69], [4.216, 7.667, 10.842], [5.719, 7.048, 11.927], [9.701, 6.604, 14.108], [0.757, 8.158, 14.141], [9.552, 3.105, 13.119]]}, "notes_on_the_results": {"known_limit": "Where our DFT code holds a lanthanide's 4f shell in the core, it uses pslibrary's PAW files with an added f projector. That projector was set by agreement with VASP, so a repeat in VASP isn't wholly independent. "}, "run_times": ["melt and quench of 2 cells with the learned potential PET-MAD, 64 runs (153 atoms): 1,889 to 3,567 s each on 4 vCPUs (AMD EPYC, Intel Xeon).", "r²SCAN relaxation in our DFT code, 128 runs (153 atoms): 100 to 646 s each on 16 vCPUs (AMD EPYC, Intel Xeon).", "HSE06 single point in our DFT code, 4 runs (153 atoms): 414 to 759 s each on 16 vCPUs (AMD EPYC)."]}